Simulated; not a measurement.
{"formula": "Na2V(CO3)(PO4)", "space_group": "P2_1", "property": "relaxed structure and formation energy", "method": {"name": "r²SCAN+U (U = 1 eV on V)", "program": "dft", "known_error": "On oxides and halides with a U in our tests, it missed measured formation enthalpies by 0.03 eV per atom and volumes by 1% on average. Its competing phases and elements may have used any of our builds. Put on one zero, their energies agreed within 0.13 meV per atom in nine of ten, but about one magnetic run in fifty ended in another state."}, "notes": ["A learned potential took the relaxation's first steps, and DFT finished it. No distortion of lower symmetry was looked for, except any that an order of spins or orbitals brings, so the crystal may be unstable against one.", "The hull is built from a list of measured and predicted phases of these elements, in the same method. Most of those were relaxed by a learned potential and then loosely by DFT, which in a few left the potential's cell as it was.", "The energies of the metals with a U, and of O₂, F₂ and Cl₂, each have a shift that is fitted to measured formation enthalpies.", "A label such as Na1 counts that element's sites, in the structure's order.", "The formation energy is relative to bcc Na, V's fitted energy, graphite, black P (measured enthalpies usually start from red P or else from white P, which lies higher) and O₂'s fitted energy.", "In our tests on oxides, the gap in r²SCAN with a U missed measured ones by 0.5 eV on average, and was about as often too wide as too narrow.", "r²SCAN+U can choose the wrong magnetic order, or give one to a crystal that really has none."], "caution": "Some of these results are doubtful; see the notes after them.", "structure": {"cell": {"a": 5.186, "b": 6.395, "c": 8.935, "beta": 91.69}, "sites": [["Na", "2a", 0.2198, 0, 0.0834], ["Na", "2a", 0.2564, 0.2564, 0.7291], ["V", "2a", 0.2148, 0.4688, 0.3381], ["C", "2a", 0.2904, 0.4776, 0.0683], ["P", "2a", 0.2834, 0.9752, 0.424], ["O", "2a", 0.0583, 0.477, 0.121], ["O", "2a", 0.1223, 0.9857, 0.5644], ["O", "2a", 0.2089, 0.7861, 0.3234], ["O", "2a", 0.2297, 0.1652, 0.3207], ["O", "2a", 0.332, 0.459, 0.9314], ["O", "2a", 0.4291, 0.4614, 0.5328], ["O", "2a", 0.4742, 0.4932, 0.1702]], "relaxed_in": "r²SCAN+U (U = 1 eV on V)", "before_relaxation": {"source": "a calculated one from the Materials Project", "space_group": "P2_1", "cell": {"a": 5.33, "b": 6.502, "c": 8.997, "beta": 92.52}, "sites": [["Na", "2a", 0.2215, 0, 0.0833], ["Na", "2a", 0.2592, 0.2676, 0.7245], ["V", "2a", 0.2181, 0.4734, 0.3379], ["C", "2a", 0.2955, 0.4826, 0.0666], ["P", "2a", 0.2754, 0.979, 0.4254], ["O", "2a", 0.0665, 0.4761, 0.1167], ["O", "2a", 0.1162, 0.9903, 0.564], ["O", "2a", 0.2023, 0.7913, 0.3238], ["O", "2a", 0.2278, 0.1676, 0.321], ["O", "2a", 0.3394, 0.4664, 0.9301], ["O", "2a", 0.4419, 0.4632, 0.5286], ["O", "2a", 0.4739, 0.5023, 0.1716]]}}, "values": {"formation_energy_eV_per_atom": -2.286, "energy_above_hull_meV_per_atom": 18, "band_gap_eV": 1.64, "gap_is_direct": false, "least_direct_gap_eV": 1.75, "density_g_per_cm3": 2.82, "volume_Å3_per_atom": 12.34, "magnetic_order": "ferromagnetic", "kind_of_order_is_decided_in_this_method": false, "net_moment_μB_per_formula_unit": 2.0, "dimensions_of_bonding": 3, "is_polar": true, "nearest_neighbours_Å": {"C–O": 1.25, "P–O": 1.53, "V–O": 1.95, "Na–O": 2.25}, "neighbours": {"Na1": "6 O at 2.30 to 2.87 Å [1 more O at 3.18 Å]", "Na2": "7 O (5 at 2.25 to 2.45 and 2 at 2.79 to 2.83 Å)", "V": "6 O at 1.95 to 2.08 Å [VO₆ octahedron, angles 64 to 106°]", "C": "3 O (1 at 1.25, 1 at 1.30 and 1 at 1.31 Å)", "P": "4 O (2 at 1.53 and 2 at 1.55 Å)", "O1 and O7": "1 C at 1.30 to 1.31 Å, 1 V at 2.05 to 2.08 Å and 2 Na (1 at 2.30 to 2.35 and 1 at 2.79 to 2.81 Å)", "O2, O4 and O6": "1 P at 1.53 to 1.55 Å, 1 V at 1.95 to 2.04 Å (P–O–V 136 to 150°) and 1 Na at 2.36 to 2.38 Å", "O3": "1 P at 1.55 Å, 1 V at 2.03 Å (P–O–V 138°) and 3 Na (1 at 2.45, 1 at 2.55 and 1 at 2.83 Å)", "O5": "1 C at 1.25 Å and 3 Na (1 at 2.25, 1 at 2.35 and 1 at 2.87 Å)"}, "shortest_distances_of_other_pairs_Å": {"Na–C": 2.92, "Na–P": 3.06, "Na–V": 3.1, "Na–Na": 3.4}, "lowest_mixture_of_other_formulas": [{"formula": "Na3V(PO4)2", "space_group": "C2/c", "share_of_atoms": 0.583, "formation_energy_eV_per_atom": -2.551, "structure_is_from": "OQMD"}, {"formula": "NaV(CO3)2", "space_group": "R-3", "share_of_atoms": 0.417, "formation_energy_eV_per_atom": -1.958, "structure_is_from": "our own calculations"}], "energy_above_that_mixture_meV_per_atom": 18}, "notes_on_the_results": {"notes": ["The lowest orders that were compared lie within 1 meV per magnetic atom of each other, so in this method the crystal would order only below about 10 K, if at all, unless other pairs of spins couple more strongly.", "Through its 6 O, Na1 shares edges with 3 Na, 2 C and 1 P, and corners with 2 Na (Na–O–Na 167°) and 4 V. Through its 7 O, Na2 shares a face with 1 V, edges with 3 Na, 1 V and 1 P, and corners with 2 Na, 1 V, 3 C and 2 P. Through its 6 O, V shares a face with 1 Na, edges with 1 Na and 1 C, and corners with 5 Na and 4 P. Through its 3 O, C shares edges with 2 Na and 1 V, and corners with 3 Na. Through its 4 O, P shares edges with 2 Na, and corners with 2 Na and 4 V.", "Another structure of this formula, one from the Materials Project in space group P2_1/m, lies 9 meV per atom below the crystal. That structure has a formation energy of −2.295 eV per atom and 12.4 Å³ per atom, and is listed with 48 atoms in its primitive cell. On its own mesh of k-points, that structure's gap is 1.7 eV in r²SCAN+U (a full calculation may find another magnetic order, and a gap that differs by about 1 eV).", "The magnetic order is undecided, since the lowest states are too close to rank with confidence.", "Occupations of the d shells' natural orbitals, out of 1 for each spin, with U = 1 eV on V: V, majority 0.99 × 2, 0.25, 0.21, 0.13 and minority 0.20, 0.19, 0.10, 0.06, 0.05.", "The electrons with a U may settle in several states, and this is the lowest that a search found in this cell.", "The band gap is indirect, from the zone-boundary point k = (0, 0, 0.5) to the zone-boundary point k = (0.5, 0.5, 0). Both edges of the gap belong to the majority spin. The least direct gap within one spin lies at the zone-boundary point k = (0, 0, 0.5). Here k is in the reciprocal axes of the conventional cell."]}, "run_times": {"relaxation_and_ground_state": ["The learned potential PET-OMat, first guess at the structure, which DFT may not use (24 atoms): 9 s on 4 vCPUs (Intel Xeon).", "r²SCAN+U single point, 17 runs (spin-polarised): from 8 s (24 atoms, 40 k-points, light settings) to 42 s (48 atoms, 24 k-points, light settings) on 16 vCPUs, summing to 6.8 min.", "r²SCAN+U single point, 5 runs (24 atoms, light settings): from 17 s (36 k-points) to 53 s (36 k-points, spin-polarised) on 4 vCPUs (Intel Xeon), summing to 2.8 min.", "r²SCAN+U search for the lowest filling of the orbitals, 2 runs (24 atoms, 12 k-points, spin-polarised, light settings): 40 to 59 s each on 4 vCPUs (Intel Xeon).", "r²SCAN+U relaxation (24 atoms, 36 k-points, spin-polarised, 7 steps): 55 s on 16 vCPUs (Intel Xeon).", "r²SCAN+U single point with band energies, 2 runs (24 atoms, 140 k-points, spin-polarised): 26 s (bands at 46 k-points) and 28 s (bands at 94 k-points) on 16 vCPUs (AMD EPYC).", "Together these used 2.6 vCPU-hours."]}}